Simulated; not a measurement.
{"formula": "Cu2FeSiSe4", "space_group": "I-42m", "property": "surface energy and band edges", "of": {"face": "(1 1 0)", "terminations": ["Se, with 2 Cu at 0.09 Å beneath it as cut", "FeSiSe2, with Se at 1.88 Å beneath it as cut"]}, "method": {"name": "r²SCAN on a slab", "program": "dft", "known_error": "Magnets with a gap are untested, and on ten faces of other crystals ionisation energies were on average 0.8 eV too low in r²SCAN and 0.4 eV off in HSE06, and up to 1.7 and 1.1 too low."}, "notes": ["The slab was started in the crystal's magnetic order, and no other was tried at the face.", "The band edges are the crystal's own, and leave out the face's states in the gap, which either side may hold.", "The moments are sizes, for each element's outermost atoms, however deep those lie. Each is within a sphere whose radius is about 0.4 of its atom's shortest bond, so a change in that bond at the face changes the value by that alone.", "The cut breaks 4.7 Cu–Se (2.40 Å), 2.3 Fe–Se (2.46 Å) and 2.3 Si–Se (2.31 Å) bonds per nm², for the two new faces together.", "The slab's two sides differ, so its energy and stress are their means, and any pair of numbers is in the order of the terminations.", "The slab's atoms weren't shaken in DFT, so any distortion that orders the orbitals at the face may have been missed. In our tests with a U on six faces whose ions have a choice of orbitals, shaking lowered two surface energies, by 12 and 23%.", "The slab is bare and stoichiometric. A learned potential (PET-OMat) chose its cut and starting positions, from which r²SCAN relaxed it, with its middle held. A reconstruction may have been missed.", "The remaining notes are on the crystal's structure and ground state.", "r²SCAN can choose the wrong magnetic order, or give one to a crystal that really has none."], "caution": "The crystal's structure or ground state is in some doubt; see the notes after the results.", "values": {"mean_surface_energy_J_per_m2": 0.57, "ionisation_energy_eV": [5.6, 5.33], "electron_affinity_eV": [4.84, 4.57], "filled_surface_states_above_valence_top_eV": 0.16, "empty_surface_states_below_conduction_bottom_eV": 0.29, "mean_tensile_surface_stress_averaged_over_directions_N_per_m": 0.4, "outer_atoms_move_out_from_slab_middle_A": [{"Se": 0.07}, {"Fe": -0.68, "Si": -0.04, "Se": 0.22}], "moment_within_spheres_of_topmost_atoms_μB": [{"Fe": 3.44}, {"Fe": 3.32}], "their_moment_within_spheres_in_the_crystal_μB": [{"Fe": 3.28}, {"Fe": 3.28}]}, "structure": {"cell": {"a": 5.563, "c": 10.885}, "sites": [["Cu", "4d", 0, 0.5, 0.25], ["Fe", "2a", 0, 0, 0], ["Si", "2b", 0, 0, 0.5], ["Se", "8i", 0.2384, 0.2384, 0.3758]], "relaxed_in": "r²SCAN", "starting_structure": "a calculated one from the Materials Project", "slab": {"atoms": 80, "thickness_A": 19.7, "surface_cell": {"a": 6.72, "b": 13.0, "gamma": 78.9}}}, "ground_state": {"method": "r²SCAN", "program": "dft", "energy_above_hull_meV_per_atom": 19, "magnetic_order": "antiferromagnetic"}, "notes_on_the_results": {"notes": ["A calculation of the band edges in HSE06 failed.", "The remaining notes are on the crystal's structure and ground state.", "Without a U, the gap in r²SCAN of a compound with moments on an open d shell can be several times too narrow."]}, "run_times": {"this_property": ["The learned potential PET-OMat, first guess at the structure, which DFT may not use (16 atoms): 11 s on 4 vCPUs (Intel Xeon).", "The learned potential PET-OMat, screening and relaxations of candidate slabs, 4 runs: from 42 s (at most 96 atoms, 1 face) to 7.2 min (at most 96 atoms, 12 faces) on 16 vCPUs, summing to 13 min.", "r²SCAN relaxation in a fixed cell, 6 runs (8 k-points, spin-polarised, cell with vacuum): from 44 s (32 atoms, 4 steps) to 6.5 min (64 atoms, 7 steps) on 16 vCPUs (AMD EPYC), summing to 21 min.", "r²SCAN single point, 15 runs (spin-polarised): from 22 s (32 atoms, 6 k-points, cell with vacuum) to 22 min (80 atoms, 15 k-points, cell with vacuum) on 16 vCPUs (AMD EPYC), summing to 66 min.", "r²SCAN single point, 2 runs (80 atoms, 45 k-points, spin-polarised, cell with vacuum): 7.5 to 42 min each on 32 vCPUs.", "r²SCAN single point with band energies, 4 runs (spin-polarised): from 18 s (16 atoms, 64 k-points, bands at 1 k-point) to 16 min (96 atoms, 18 k-points, bands at 18 k-points, cell with vacuum) on 16 vCPUs (AMD EPYC), summing to 35 min.", "r²SCAN single point with band energies (16 atoms, 24 k-points, bands at 1 k-point, spin-polarised): 35 s on 4 vCPUs (AMD EPYC).", "HSE06 single point with band energies (16 atoms, 24 k-points, bands at 4 k-points, spin-polarised): 2.0 min on 16 vCPUs (AMD EPYC).", "HSE06 single point, unfinished, 2 runs (6 k-points, spin-polarised, cell with vacuum): 5.0 h (64 atoms) and 5.0 h (48 atoms) on 32 vCPUs (AMD EPYC).", "HSE06 single point (32 atoms, 6 k-points, spin-polarised, cell with vacuum): 66 min on 16 vCPUs (AMD EPYC).", "Together these used 401 vCPU-hours.", "These runs were for 4 cuts of its faces together."]}}